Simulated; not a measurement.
{"formula": "C6H6BIO2", "space_group": "P-1", "property": "electric field gradients and quadrupole couplings", "method": {"name": "r²SCAN+rVV10", "program": "dft", "known_error": "In our tests on 74 crystals, 83 quadrupole couplings of various elements lay typically 10% from the measured ones, and within 25% four times in five, though small ones can be far off."}, "notes": ["The gradients are for atoms at rest. Vzz is the tensor's principal value of largest size. A coupling is the size of eQVzz/h, for the isotope's tabulated quadrupole moment Q (Stone, IAEA, INDC(NDS)-0833, 2021). A site's number counts its element's sites in the structure's order.", "Spin–orbit coupling is left out, which can move the gradients at and beside I. In our tests it moved some heavy elements' by next to nothing, and Bi's in Bi₂Se₃ by over half.", "Our tests had no ²H. Where water or a CH₃, NH₃ or NH₄ group turns, a measured coupling is an average, and can be far smaller.", "The remaining notes are on the crystal's structure and ground state.", "In a crystal of molecules, the gap in r²SCAN+rVV10 was typically 35 to 45% narrower than by G₀W₀ in our tests."], "structure": {"cell": {"a": 4.833, "b": 7.102, "c": 10.878, "alpha": 95.18, "beta": 90.07, "gamma": 95.43}, "sites": [["C", "2i", 0.0209, 0.3984, 0.3124], ["C", "2i", 0.0535, 0.7366, 0.1932], ["C", "2i", 0.1337, 0.4163, 0.8493], ["C", "2i", 0.146, 0.5819, 0.79], ["C", "2i", 0.2115, 0.5549, 0.3503], ["C", "2i", 0.2295, 0.7213, 0.292], ["H", "2i", 0.0613, 0.8663, 0.1474], ["H", "2i", 0.2345, 0.0827, 0.4974], ["H", "2i", 0.2663, 0.4057, 0.9283], ["H", "2i", 0.3493, 0.5437, 0.4276], ["H", "2i", 0.3818, 0.8379, 0.3227], ["H", "2i", 0.3951, 0.8476, 0.6027], ["B", "2i", 0.0175, 0.2224, 0.3896], ["O", "2i", 0.2148, 0.8936, 0.5866], ["O", "2i", 0.2614, 0.1849, 0.4417], ["I", "2i", 0.4119, 0.8132, 0.8736]], "relaxed_in": "r²SCAN+rVV10", "starting_structure": "a measured one from the Crystallography Open Database"}, "values": {"sites": {"C1": {"Vzz_1e21_V_per_m2": 2.91, "asymmetry": 0.68}, "C2": {"Vzz_1e21_V_per_m2": 3.28, "asymmetry": 0.13}, "C3": {"Vzz_1e21_V_per_m2": 2.72, "asymmetry": 0.23}, "C4": {"Vzz_1e21_V_per_m2": -3.31, "asymmetry": 0.5}, "C5": {"Vzz_1e21_V_per_m2": 3.16, "asymmetry": 0.16}, "C6": {"Vzz_1e21_V_per_m2": 3.02, "asymmetry": 0.11}, "H1": {"Vzz_1e21_V_per_m2": 2.87, "asymmetry": 0.06, "isotope": "2H", "quadrupole_coupling_size_MHz": 0.198, "highest_NQR_line_MHz": 0.152}, "H2": {"Vzz_1e21_V_per_m2": 3.16, "asymmetry": 0.11, "isotope": "2H", "quadrupole_coupling_size_MHz": 0.218, "highest_NQR_line_MHz": 0.17}, "H3": {"Vzz_1e21_V_per_m2": 2.85, "asymmetry": 0.08, "isotope": "2H", "quadrupole_coupling_size_MHz": 0.197, "highest_NQR_line_MHz": 0.151}, "H4": {"Vzz_1e21_V_per_m2": 2.86, "asymmetry": 0.05, "isotope": "2H", "quadrupole_coupling_size_MHz": 0.198, "highest_NQR_line_MHz": 0.151}, "H5": {"Vzz_1e21_V_per_m2": 2.9, "asymmetry": 0.06, "isotope": "2H", "quadrupole_coupling_size_MHz": 0.201, "highest_NQR_line_MHz": 0.153}, "H6": {"Vzz_1e21_V_per_m2": 3.41, "asymmetry": 0.09, "isotope": "2H", "quadrupole_coupling_size_MHz": 0.235, "highest_NQR_line_MHz": 0.182}, "B": {"Vzz_1e21_V_per_m2": 3.09, "asymmetry": 0.37, "isotope": "11B", "quadrupole_coupling_size_MHz": 3.03, "highest_NQR_line_MHz": 1.55}, "O1": {"Vzz_1e21_V_per_m2": 10.1, "asymmetry": 0.53, "isotope": "17O", "quadrupole_coupling_size_MHz": 6.23, "highest_NQR_line_MHz": 1.78}, "O2": {"Vzz_1e21_V_per_m2": 9.77, "asymmetry": 0.31, "isotope": "17O", "quadrupole_coupling_size_MHz": 6.05, "highest_NQR_line_MHz": 1.78}, "I": {"Vzz_1e21_V_per_m2": 105, "asymmetry": 0.1, "Vzz_axis": "towards a neighbouring C", "isotope": "127I", "quadrupole_coupling_size_MHz": 1742, "highest_NQR_line_MHz": 521}}}, "ground_state": {"method": "r²SCAN+rVV10", "program": "dft", "energy_above_hull_meV_per_atom": 198, "magnetic_order": "none"}, "notes_on_the_results": {"notes": ["By Löwdin's projections, I's p orbital along the axis of Vzz holds 1.14 electrons, and the two across it 1.94 each on average. These counts move charge from anions to cations, so they compare only between sites with like neighbours, and to about 0.03 electron. In our tests such counts followed large changes of a gradient, but not always those of about 10%.", "The remaining notes are on the crystal's structure and ground state.", "Its volume ends 7% smaller than in the measured structure from which it began. The calculation leaves out thermal and zero-point expansion."]}, "run_times": {"this_property": ["r²SCAN+rVV10 single point with electric field gradients (32 atoms, 120 k-points): 14 s on 16 vCPUs (AMD EPYC).", "r²SCAN+rVV10 single point (32 atoms, 120 k-points): 31 s on 16 vCPUs (Intel Xeon).", "Together these used 12 vCPU-minutes."]}}